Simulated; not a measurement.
{"formula": "Hf3FeAl3Si2", "space_group": "P-62m", "property": "altermagnetism and spin splitting", "method": {"name": "r²SCAN", "program": "dft", "known_error": "Its classing of a given order agreed with a second analysis for all 137 antiferromagnets in our tests, so it is as sure as the calculated order and structure."}, "notes": ["In the calculated order, spins are opposed in half of the Fe–Fe pairs at 3.90 Å. The real crystal's pattern can be another.", "The values leave out spin–orbit coupling.", "The remaining notes are on the crystal's structure and ground state.", "r²SCAN puts the magnetic metals Cr, Fe and Co too low in energy beside many of their compounds, so one that has been made can seem unstable, most of all where that element is among its competing phases.", "A non-collinear magnetic order, of which none was calculated, may be lower.", "r²SCAN can give a metal moments that are too large, or that the real one lacks, and can choose the wrong order."], "values": {"is_altermagnet": false, "largest_spin_moment_within_a_sphere_μB": 0.99}, "structure": {"cell": {"a": 6.542, "c": 3.896}, "sites": [["Hf", "3f", 0.4014, 0, 0], ["Fe", "1a", 0, 0, 0], ["Al", "3g", 0.7635, 0, 0.5], ["Si", "2d", "1/3", "2/3", 0.5]], "relaxed_in": "r²SCAN", "starting_structure": "a calculated one from the Alexandria database"}, "ground_state": {"method": "r²SCAN", "program": "dft", "energy_above_hull_meV_per_atom": 60, "magnetic_order": "antiferromagnetic"}, "notes_on_the_results": {"notes": ["It isn't an altermagnet, since a translation takes one spin's atoms to the other's, which makes the two spins' bands the same at every k-point. None of the orders that were searched is one."]}}